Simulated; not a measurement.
{"formula": "PbEu2SnTe4", "space_group": "P4/mmm", "property": "Mössbauer parameters", "of": {"nucleus": "151Eu"}, "method": {"name": "r²SCAN+rVV10", "program": "dft", "known_error": "In our tests its isomer shifts missed 26 measured ones by 1.3 mm/s on average, of a range of 14."}, "notes": ["The parameters are for atoms at rest. Velocities are for the γ ray of 21.54 keV. The coupling is eQVzz, for the ground level's tabulated quadrupole moment Q of +903 mb (Stone, IAEA, INDC(NDS)-0833, 2021).", "The isomer shift is against EuF₃, from the density at the nucleus by a straight line that is fitted to the measured shifts of 26 sites. It spreads the shifts of Eu(II) about half as widely again as they are measured. For Eu(III) it has held only in oxides and a fluoride. Beside Cl and Br, r²SCAN left that ion partly divalent, and its shift 4 mm/s too low. We haven't compared this nucleus's calculated couplings with measured ones.", "Spin–orbit coupling is left out, which can move the gradients at and beside Pb, Eu, Sn and Te. In our tests it moved some heavy elements' by next to nothing, and Bi's in Bi₂Se₃ by over half.", "The gradients are those of the magnetic state, whose order, uneven filling of the orbitals or slight distortion can give a site a gradient or an asymmetry that the structure's symmetry forbids.", "The remaining notes are on the crystal's structure and ground state.", "r²SCAN can make the volume of a compound of divalent Eu 5% too small.", "r²SCAN puts europium's filled 4f states too high, so the real gap may be much wider than r²SCAN's.", "With spin–orbit coupling a gap in r²SCAN+rVV10 is usually too narrow, so it needn't be nearer the real one than the gap without.", "r²SCAN+rVV10 can choose the wrong magnetic order, or give one to a crystal that really has none."], "values": {"sites": {"Eu": {"isomer_shift_mm_per_s": -11.6, "quadrupole_coupling_mm_per_s": 1.39, "Vzz_1e21_V_per_m2": 1.11, "asymmetry": 0.03, "Vzz_axis": "along c (towards a neighbouring Te)"}}}, "structure": {"cell": {"a": 4.58, "c": 12.985}, "sites": [["Pb", "1a", 0, 0, 0], ["Eu", "2h", 0.5, 0.5, 0.2504], ["Sn", "1b", 0, 0, 0.5], ["Te", "1c", 0.5, 0.5, 0], ["Te", "1d", 0.5, 0.5, 0.5], ["Te", "2g", 0, 0, 0.253]], "relaxed_in": "r²SCAN+rVV10", "starting_structure": "a calculated one, made by putting other elements into a structure from the Materials Project or the Crystallography Open Database and relaxing it with the learned potential PET-OMat"}, "ground_state": {"method": "r²SCAN+rVV10", "program": "dft", "energy_above_hull_meV_per_atom": 12, "magnetic_order": "antiferromagnetic"}, "notes_on_the_results": {"notes": ["No hyperfine field is given, since in our tests at Eu and Gd its contact part was 3 to 8 times the whole measured field."]}, "run_times": {"this_property": ["r²SCAN+rVV10 single point with electric field gradients (16 atoms, 192 k-points, spin-polarised): 2.0 min on 16 vCPUs (Intel Xeon)."]}}